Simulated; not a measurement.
{"formula": "Cs2UCl6", "space_group": "P-3m1", "property": "electric field gradients and quadrupole couplings", "method": {"name": "r²SCAN+U (U = 1 eV on uranium)", "program": "dft", "known_error": "In our tests on 74 crystals, none a known magnet or with a U, 83 quadrupole couplings lay typically 10% from the measured ones, but small ones can be far off, and in four salts with nearly degenerate d orbitals Fe's Mössbauer splittings were mostly 1.6 to 3 times too large."}, "notes": ["The gradients are for atoms at rest. Vzz is the tensor's principal value of largest size. A coupling is the size of eQVzz/h, for the isotope's tabulated quadrupole moment Q (Stone, IAEA, INDC(NDS)-0833, 2021).", "Spin–orbit coupling is left out, which can move the gradients at and beside U. In our tests it moved some heavy elements' by next to nothing, and Bi's in Bi₂Se₃ by over half.", "The gradients are those of the magnetic state, whose order, uneven filling of the orbitals or slight distortion can give a site a gradient or an asymmetry that the structure's symmetry forbids. Where it makes a site's atoms differ, the largest is given. An NQR line leaves out the hyperfine field of that order, which would split it.", "The remaining notes are on the crystal's structure and ground state.", "The ground state's moments on uranium are the spins alone, without the orbital moments that spin–orbit coupling brings. The real moments on uranium, and their order, may be quite different, or they may vanish.", "In our tests on UO₂, CeO₂ and CeF₃, the gap in r²SCAN+U was about 1 to 3 eV too narrow (against the measured gaps in Chen and Kaltsoyannis, J. Phys. Chem. C 126, 11426, 2022; Lukens et al., Chemical Science, 2023; and Itoh et al., Journal of Luminescence, 2009).", "With spin–orbit coupling a gap in r²SCAN+U is usually too narrow, so it needn't be nearer the real one than the gap without.", "r²SCAN+U can choose the wrong magnetic order, or give one to a crystal that really has none."], "caution": "The crystal's structure or ground state is in some doubt; see the notes after the results.", "structure": {"cell": {"a": 7.533, "c": 6.126}, "sites": [["Cs", "2d", "1/3", "2/3", 0.2669], ["U", "1a", 0, 0, 0], ["Cl", "6i", 0.1673, 0.8327, 0.7597]], "relaxed_in": "r²SCAN+U (U = 1 eV on uranium)", "starting_structure": "a measured one from the Crystallography Open Database"}, "values": {"sites": {"Cs": {"Vzz_1e21_V_per_m2": -0.26, "asymmetry": 0.0, "isotope": "133Cs", "quadrupole_coupling_size_MHz": 0.022, "highest_NQR_line_MHz": 0.005}, "U": {"Vzz_1e21_V_per_m2": null}, "Cl": {"Vzz_1e21_V_per_m2": 3.52, "asymmetry": 0.3, "Vzz_axis": "towards a neighbouring U", "isotope": "35Cl", "quadrupole_coupling_size_MHz": 6.95, "highest_NQR_line_MHz": 3.53}}}, "ground_state": {"method": "r²SCAN+U", "program": "dft", "energy_above_hull_meV_per_atom": 0, "magnetic_order": "ferromagnetic", "kind_of_order_is_decided_in_this_method": false}, "notes_on_the_results": {"notes": ["In 10²¹ V/m², Vzz comes out as +15.2 (asymmetry 0.00) at U. That isn't given as a value, since the f shell may be partly filled, and this calculation can't be relied on for which of its orbitals are filled.", "By Löwdin's projections, Cl's p orbital along the axis of Vzz holds 1.73 electrons, and the two across it 1.82 each on average. These counts move charge from anions to cations, so they compare only between sites with like neighbours, and to about 0.03 electron. In our tests an imbalance of under 0.2 electron followed the gradient poorly.", "The remaining notes are on the crystal's structure and ground state.", "The magnetic order is undecided, since the lowest states are too close to rank with confidence.", "The gap depends on the order: in r²SCAN+U and on the same k-points, another state, with opposed spins and no net moment, has a gap that is 0.09 eV wider.", "The electrons with a U may settle in several states, and this is the lowest that a search found in this cell."]}, "run_times": {"this_property": ["r²SCAN+U single point with electric field gradients (9 atoms, 6×6×6 k-mesh, spin-polarised): 46 s on 4 vCPUs (AMD EPYC).", "r²SCAN+U single point (9 atoms, 6×6×6 k-mesh, spin-polarised): 53 s on 4 vCPUs (AMD EPYC).", "Together these used 6.6 vCPU-minutes."]}}